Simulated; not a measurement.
{"formula": "TaMo5", "space_group": "C2/m", "property": "surface energy and work function", "of": {"face": "(2 0 -1)", "terminations": ["TaMo2, with 3 Mo at 2.24 Å beneath it as cut", "3 Mo, with TaMo2 at 2.24 Å beneath it as cut"]}, "method": {"name": "r²SCAN on a slab", "program": "dft", "known_error": "In our r²SCAN tests, work functions were 0.2 eV too low on average and up to 0.7 (37 faces of 16 crystals), and five elements' mean surface energies within 21% of measurement; compounds' are untested."}, "notes": ["The surface stress is rough: in our test on one face of a metal, it went from 0.8 to 1.9 N/m with the mesh and the thickness.", "The cut breaks 37.4 Mo–Mo (2.73 to 3.21 Å) and 18.7 Ta–Mo (2.77 to 3.17 Å) bonds per nm², for the two new faces together.", "The slab's two sides differ, so its energy and stress are their means, and any pair of numbers is in the order of the terminations.", "The slab is bare and stoichiometric. A learned potential (PET-OMat) chose its cut and starting positions, from which r²SCAN relaxed it, with its middle held. A reconstruction may have been missed, and no other thickness was tried.", "The values leave out spin–orbit coupling."], "structure": {"cell": {"a": 10.034, "b": 3.172, "c": 6.347, "beta": 108.4}, "sites": [["Ta", "2a", 0, 0, 0], ["Mo", "2c", 0, 0, 0.5], ["Mo", "4i", 0.3309, 0, 0.6626], ["Mo", "4i", 0.3319, 0, 0.1691]], "relaxed_in": "r²SCAN", "starting_structure": "a calculated one from the Alexandria database", "slab": {"atoms": 18, "thickness_A": 13.5, "surface_cell": {"a": 3.17, "b": 6.92, "gamma": 76.7}}}, "values": {"mean_surface_energy_J_per_m2": 3.03, "work_function_eV": [4.59, 4.51], "mean_tensile_surface_stress_averaged_over_directions_N_per_m": 3.3, "outer_atoms_move_out_from_slab_middle_A": [{"Mo": -0.11, "Ta": -0.02}, {"Mo": -0.09}]}, "ground_state": {"method": "r²SCAN", "program": "dft", "energy_above_hull_meV_per_atom": 2, "magnetic_order": "none"}, "run_times": {"this_property": ["The learned potential PET-OMat, first guess at the structure, which DFT may not use (6 atoms): 9 s on 4 vCPUs (AMD EPYC).", "The learned potential PET-OMat, screening and relaxations of candidate slabs, 3 runs (at most 112 atoms): from 24 s (1 face) to 2.5 min (14 faces) on 16 vCPUs, summing to 3.4 min.", "r²SCAN relaxation in a fixed cell, 3 runs (18 atoms, cell with vacuum): from 28 s (72 k-points, 7 steps) to 57 s (72 k-points, 6 steps) on 16 vCPUs (AMD EPYC), summing to 2.2 min.", "r²SCAN single point, 4 runs: from 17 s (18 atoms, 162 k-points, cell with vacuum) to 65 s (18 atoms, 144 k-points, cell with vacuum) on 16 vCPUs (AMD EPYC), summing to 2.5 min.", "r²SCAN single point, 2 runs: 22 s (6 atoms, 2,160 k-points) and 65 s (18 atoms, 198 k-points, cell with vacuum) on 16 vCPUs (AMD EPYC).", "r²SCAN single point (6 atoms, 2,178 k-points): 78 s on 4 vCPUs (Intel Xeon Platinum 8488C).", "r²SCAN relaxation in a fixed cell (18 atoms, 84 k-points, cell with vacuum, 5 steps): 3.0 min on 4 vCPUs (Intel Xeon 6975P-C).", "Together these used 2.8 vCPU-hours.", "These runs were for 4 cuts of its faces together."]}}